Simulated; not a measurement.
{"property": "core-level binding energies and their shifts (XPS)", "surface": "hydroxylated α-Al₂O₃(0001), with 15.3 bridging OH per nm²", "species": "What this step leaves on the surface.", "step": "Co-reactant's ligand exchange, on hydroxylated α-Al₂O₃(0001), with 15.3 bridging OH per nm²: first MoF₆ binds at O–H and loses F as HF; and in this step H₂O replaces the grafted group's F with OH, releasing HF", "equation": "O–MoF₅* + H₂O → O–MoF₄(OH)* + HF", "notation": "A star marks what is bound to the surface. The atoms before a grafted atom count the surface's hydrogens that its ligands have taken, and it may be bonded to more.", "molecules": ["MoF₆, molybdenum hexafluoride", "H₂O, water", "HF, hydrogen fluoride"], "structure_from": "r²SCAN+rVV10 in our DFT code relaxed it, after a search with a learned potential. Nothing here shows that the step occurs, and the product may have lower forms.", "series": ["Core levels after a step on several surfaces: first MoF₆ binds at X–H and loses F as HF; and in this step H₂O replaces the grafted group's F with OH, releasing HF, changing the surface", "Core levels after a step on hydroxylated α-Al₂O₃(0001), with 15.3 bridging OH per nm²: first MF₆ binds at O–H and loses F as HF; and in this step H₂O replaces the grafted group's F with OH, releasing HF, changing the central atom M"], "slab": "The slab was cut from the bulk crystal, with 4 Al–O₃–Al layers, of which the lowest is held. Each outer Al was replaced by three H. Its back is bare and relaxed. Here its cell has 49 Al, 85 O, 21 H, Mo and 4 F in all, on 1.37 nm², which makes 0.73 of the added species per nm².", "definition": "A binding energy is the energy that takes one electron out of that atom's core shell, with the other electrons relaxed and the nuclei held, as in the main line of an X-ray photoelectron spectrum (XPS). It counts from the clean face's vacuum level, with the substrate's own lines held where they are on the clean face, as spectra are aligned in practice. A measured spectrum counts from the sample's Fermi level, and so lies several eV lower, so it's the distances between the lines here, the substrate's included, that compare with one. A shift is this line less the other, so that a positive one is a higher binding energy. Its initial-state part is the change in the depth of the shell's Kohn–Sham level without a hole, and its final-state part is the rest, which is negative where the hole is better screened. Satellites, multiplets and vibrations are left out.", "method": "Plane-wave PAW DFT in VASP 6.6.1, in r²SCAN, HSE06 and PBEsol, all on that one structure, with a cutoff of 450 eV, real-space projectors, Gaussian smearing of 0.05 eV, the Γ point, and the Coulomb kernel cut off across the vacuum. The PAW files are Al_GW, O, H, Mo_sv and F. Each energy is the difference of two self-consistent total energies, with and without the hole (ΔSCF). The hole is spherical and has no spin, and the rest of the core is frozen. The runs have no spin. The electron leaves the slab. Our own classical correction turns the thin slab, with a hole in every cell, into a thick solid with one hole. It treats the hole as a charge in a layered dielectric (after Komsa and Pasquarello, Phys. Rev. Lett. 110, 095505, 2013), whose permittivity is the slab's own answer to a field in r²SCAN. With a hole the bands' fillings are held, with few or no empty bands, so VASP's warnings of too few bands and of their order are expected. The energy is minimised until a step gains under 3 meV, or for at most 16 steps (twice, if those still gain over 30), in PBEsol from the ground state's orbitals, and then in each other functional from the last one's. That aims at the state which grows out of the ground state, though where the hole pulls an empty level down, electrons can drift into it. Charges are Bader's, from critic2, and count the hole's own. They're only a rough guide to a shift, since a hole makes its atom's basin swell, and the border between two atoms of one element moves easily. So a species' gain of Bader electrons overstates what the hole draws from the slab, most of all where its atom is bonded to the surface. A bond here is a distance within about 0.4 Å of the sum of two covalent radii.", "scale": "", "known_errors": "Our lab check was on OH, water and small molecules on oxides, half of them on TiO₂. r²SCAN missed 14 measured shifts between two lines of one element in one sample by 0.30 eV on average, or 11% of their mean size (HSE06 by 0.31 eV and PBEsol by 0.29 eV), and by 1.1 at most, and had the right sign in 14 of the 14 of 0.2 eV or more. It missed 4 distances between lines of unlike elements by 0.34 eV on average, or 0.16% (HSE06 by 0.26 eV and PBEsol by 0.53 eV), and by 0.5 at most. That met our own marks. It had no case like this one, with such a species on this sort of substrate, so these values' errors may be larger. A transition metal's own line in a compound is less sure: r²SCAN missed 6 measured shifts of Ti, Cr, Fe and Co between gases by 0.45 eV on average, or 18% (HSE06 by 0.30 eV). The scale of Mo and Al is set in a metallic crystal, and carries over to other materials less well. On such scales r²SCAN's binding energies of gases were off from measurements by -0.1 to +0.1 eV for Sn, -1.2 to -0.3 eV for Ti, -1.1 to -0.3 eV for Cr, +0.3 to +0.4 eV for Fe and +0.2 to +0.9 eV for Co (at most 0.3%), and no other element was tested. A distance between such a line and another element's has that error too, and shifts between like compounds should be surer. On the molecules by which we chose the PAW files, r²SCAN's shifts differed on average from those of all-electron PySCF, whose whole core relaxes, by 0.17 eV for Mo (3%; 4 molecules; 0.04 eV in the final-state part alone), 0.03 eV for F (3%; 8 molecules; 0.01 eV in the final-state part alone), 0.03 eV for O (2%; 8 molecules; 0.05 eV in the final-state part alone) and 0.15 eV for Al (6%; 6 molecules; 0.09 eV in the final-state part alone). In tests on a few insulators and semiconductors, a line moved by 0.03 eV on average and 0.16 at most with the holes twice as far apart, at the same coverage (21 holes, in PBEsol); by 0.03 eV on average and 0.10 at most with a thicker slab (9 holes, in PBEsol); by 0.01 eV on average and 0.08 at most with a finer k-mesh (15 holes, in PBEsol); by 0.03 eV on average and 0.13 at most with a cutoff of 600 eV and exact projectors (9 holes, in r²SCAN). Between our thin slabs of one compound, the distance of the substrate's own lines from each other varies by up to about 0.4 eV (0.7 in SrTiO₃). No shift of a surface species from a free molecule was checked against measurements, and such a one also has the error of the face's vacuum level. The lines are for this coverage, and include the field of the species in the other cells. In three PBEsol tests outside metals, a quarter of the coverage moved a line by 0.14 to 0.37 eV, or 14 to 27% of the species' change to the vacuum level. A line also depends on its structure: bonds 0.02 Å shorter moved one molecule's Hf 4f by 0.22 eV.", "doubts_on_the_structure": ["Each line's atom is described by its bonds in the structure that was used."], "substrate": {"about": "Its own lines are of a hole on one atom near the clean slab's middle, which is only 4 Å under its outermost atoms, moved by their initial-state shifts to the mean of that element's atoms there.", "binding_energy_eV": {"Al 2p3/2": {"r²SCAN": 77.52, "HSE06": 77.42, "PBEsol": 77.28}, "O 1s": {"r²SCAN": 534.24, "HSE06": 534.16, "PBEsol": 534.34}}, "standard_deviation_of_those_atoms'_levels_in_r²SCAN_eV": {"Al": 0.13, "O": 0.04}, "electronic_permittivity_in_the_slab's_middle_in_r²SCAN": 3.2, "change_of_the_vacuum_level_from_the_clean_face's_in_r²SCAN_eV": 1.12}, "lines": [{"line": "Mo 3d5/2", "atom": "Mo1", "which_is": "Mo in F4HMoO, bonded to 4 F and O, and to O of the surface", "atoms_like_it_with_itself": 1, "bond_lengths_ang": {"F": [1.84, 1.89, 1.9, 1.9], "O": [1.93], "surface O": [1.75]}, "height_over_the_clean_face's_outermost_heavy_atom_ang": 2.3, "binding_energy_eV": {"r²SCAN": null, "HSE06": null, "PBEsol": null}}, {"line": "F 1s", "atom": "F2", "which_is": "F in F4HMoO, bonded to Mo", "atoms_like_it_with_itself": 1, "bond_lengths_ang": {"Mo": [1.9]}, "height_over_the_clean_face's_outermost_heavy_atom_ang": 4.2, "rerun": "So r²SCAN and HSE06 were run again from r²SCAN's own ground state, which stops sooner, with less of that transfer, and those are the values here. Where a transfer is real, the first value may be the better one. PBEsol's correction for the images takes the new dipole too. At first r²SCAN gave 688.65 eV.", "doubt": "Its energy was slow to settle, probably as electrons drifted into a level that the hole pulls down. So every functional's value may include some or all of that transfer, and a measured line may be split, or lie higher. ", "binding_energy_eV": {"r²SCAN": 688.77, "HSE06": 688.84, "PBEsol": 688.73}, "shifts": [{"from": "free MoF6's F bonded to Mo", "eV": {"r²SCAN": -4.37, "HSE06": -4.37, "PBEsol": -4.36}, "initial-state_part_in_r²SCAN_eV": -3.31, "final-state_part_in_r²SCAN_eV": -1.06}], "in_r²SCAN": {"bader_charge_without_and_with_the_hole_e": [-0.63, 0.04], "species'_gain_of_bader_electrons_with_the_hole": 0.4, "correction_for_the_hole's_images_already_included_eV": 2.6}}, {"line": "F 1s", "atom": "F3", "which_is": "F in F4HMoO, bonded to Mo", "atoms_like_it_with_itself": 3, "bond_lengths_ang": {"Mo": [1.89]}, "hydrogen_bonds": ["accepted from O, 1.88 Å from the H"], "height_over_the_clean_face's_outermost_heavy_atom_ang": 2.5, "rerun": "So r²SCAN and HSE06 were run again from r²SCAN's own ground state, which stops sooner, with less of that transfer, and those are the values here. Where a transfer is real, the first value may be the better one. PBEsol's correction for the images takes the new dipole too. At first r²SCAN gave 689.31 eV.", "doubt": "Its energy was slow to settle, probably as electrons drifted into a level that the hole pulls down. So every functional's value may include some or all of that transfer, and a measured line may be split, or lie higher. ", "binding_energy_eV": {"r²SCAN": 689.51, "HSE06": 689.54, "PBEsol": 689.46}, "shifts": [{"from": "free MoF6's F bonded to Mo", "eV": {"r²SCAN": -3.63, "HSE06": -3.67, "PBEsol": -3.63}, "initial-state_part_in_r²SCAN_eV": -2.65, "final-state_part_in_r²SCAN_eV": -0.98}], "in_r²SCAN": {"bader_charge_without_and_with_the_hole_e": [-0.63, 0.03], "species'_gain_of_bader_electrons_with_the_hole": 0.24, "range_of_the_like_atoms'_initial-state_shifts_from_this_one_eV": [-0.02, 0.22], "correction_for_the_hole's_images_already_included_eV": 2.47}}, {"line": "O 1s", "atom": "O4", "which_is": "O in F4HMoO, bonded to H and Mo", "atoms_like_it_with_itself": 1, "bond_lengths_ang": {"H": [0.97], "Mo": [1.93]}, "hydrogen_bonds": ["accepted from O, 1.93 Å from the H", "accepted from O, 1.95 Å from the H"], "height_over_the_clean_face's_outermost_heavy_atom_ang": 2.4, "rerun": "So r²SCAN and HSE06 were run again from r²SCAN's own ground state, which stops sooner, with less of that transfer, and those are the values here. Where a transfer is real, the first value may be the better one. PBEsol's correction for the images takes the new dipole too. At first r²SCAN gave 536.76 eV.", "doubt": "Its energy was slow to settle, probably as electrons drifted into a level that the hole pulls down. So every functional's value may include some or all of that transfer, and a measured line may be split, or lie higher. ", "binding_energy_eV": {"r²SCAN": 536.9, "HSE06": 536.97, "PBEsol": 536.87}, "shifts": [{"from": "the substrate's own line", "eV": {"r²SCAN": 2.66, "HSE06": 2.82, "PBEsol": 2.53}, "initial-state_part_in_r²SCAN_eV": 2.61, "final-state_part_in_r²SCAN_eV": 0.05}, {"from": "free H2O's O bonded to 2 H", "eV": {"r²SCAN": -3.0, "HSE06": -2.93, "PBEsol": -3.03}, "initial-state_part_in_r²SCAN_eV": 0.29, "final-state_part_in_r²SCAN_eV": -3.29}], "in_r²SCAN": {"bader_charge_without_and_with_the_hole_e": [-1.16, -0.76], "species'_gain_of_bader_electrons_with_the_hole": 0.27, "correction_for_the_hole's_images_already_included_eV": 2.47}}, {"line": "O 1s", "atom": "O5", "which_is": "surface O bonded to Al, and to Mo of the species", "atoms_like_it_with_itself": 1, "bond_lengths_ang": {"Al": [2.02], "species Mo": [1.75]}, "height_over_the_clean_face's_outermost_heavy_atom_ang": 0.6, "rerun": "So r²SCAN and HSE06 were run again from r²SCAN's own ground state, which stops sooner, with less of that transfer, and those are the values here. Where a transfer is real, the first value may be the better one. PBEsol's correction for the images takes the new dipole too. At first r²SCAN gave 535.80 eV.", "doubt": "Its energy was slow to settle, probably as electrons drifted into a level that the hole pulls down. So every functional's value may include some or all of that transfer, and a measured line may be split, or lie higher. ", "binding_energy_eV": {"r²SCAN": 536.05, "HSE06": 536.18, "PBEsol": 536.03}, "shifts": [{"from": "the substrate's own line", "eV": {"r²SCAN": 1.81, "HSE06": 2.02, "PBEsol": 1.69}, "initial-state_part_in_r²SCAN_eV": 2.73, "final-state_part_in_r²SCAN_eV": -0.92}], "in_r²SCAN": {"bader_charge_without_and_with_the_hole_e": [-1.0, -0.68], "correction_for_the_hole's_images_already_included_eV": 2.36}}, {"line": "Al 2p3/2", "atom": "Al6", "which_is": "surface Al bonded to 5 O", "atoms_like_it_with_itself": 1, "bond_lengths_ang": {"O": [1.79, 1.84, 1.85, 1.86, 1.92]}, "height_over_the_clean_face's_outermost_heavy_atom_ang": -1.4, "binding_energy_eV": {"r²SCAN": 78.05, "HSE06": 77.98, "PBEsol": 77.81}, "shifts": [{"from": "the substrate's own line", "eV": {"r²SCAN": 0.53, "HSE06": 0.57, "PBEsol": 0.53}, "initial-state_part_in_r²SCAN_eV": 0.36, "final-state_part_in_r²SCAN_eV": 0.17}], "in_r²SCAN": {"bader_charge_without_and_with_the_hole_e": [2.5, 2.96], "correction_for_the_hole's_images_already_included_eV": 2.13}}], "agreement_of_the_functionals": {"shifts_whose_sign_they_agree_on": 6, "shifts_whose_sign_they_disagree_on": 0, "their_mean_span": "0.14 eV, or 5% of the shifts' mean size"}, "clean_face's_top_atoms'_binding_energies_in_r²SCAN_eV": ["O bonded to H and 2 Al, 0.0 Å deep: 535.89", "Al bonded to 6 O, 0.9 Å deep: 77.47", "Al bonded to 6 O, 1.2 Å deep: 77.80", "O bonded to 4 Al, 2.2 Å deep: 534.48"], "structure": {"about": "In Å, with z along the outward normal. The atoms with lines are numbered, and the rest of the species and the slab's nearest atoms follow.", "cell_ang": [[12.576, 0.0, 0.0], [-6.288, 10.891, 0.0], [0.0, 0.0, 21.0]], "atoms": ["Mo1 0.00 0.00 0.00", "F2 -0.20 0.03 1.89", "F3 -0.56 -1.79 0.17", "O4 -1.77 0.75 0.05", "O5 -0.11 -0.08 -1.75", "Al6 -1.76 0.76 -3.72", "F 0.85 1.63 0.12", "F 1.74 -0.73 0.14", "H -2.09 0.91 0.95", "O -3.28 1.18 -4.55", "O -1.22 -0.84 -4.45", "O -0.48 1.83 -4.51", "O -1.78 2.09 -2.42", "H -0.79 -2.66 -1.48", "O -2.80 -0.23 -2.44", "H 1.92 -1.71 -1.49", "H -1.80 1.93 -1.47", "H -2.69 0.08 -1.53", "Al 0.16 -1.40 -3.25", "H 2.84 0.43 -1.48", "H 1.14 2.02 -2.22", "O 1.70 -1.84 -2.42", "O -1.01 -2.48 -2.40", "Al -4.39 0.21 -3.25", "Al -0.71 3.30 -3.23", "O 0.83 2.92 -2.39", "O 2.58 0.68 -2.37", "O 1.23 -0.38 -4.44", "H -4.04 2.39 -2.35", "O -2.13 3.77 -4.50", "Al -3.46 2.82 -5.38", "O -4.07 -1.23 -4.51", "Al -2.55 -1.88 -5.35"]}, "run_times": ["the ground state of a slab in VASP, in PBEsol and then r²SCAN and then HSE06, with its answer to a field (160 atoms): 1,267 s on 16 vCPUs (Intel Xeon).", "a core hole of a slab in VASP, in PBEsol and then r²SCAN and then HSE06, 6 runs (160 atoms): 1,073 to 2,712 s each on 16 vCPUs (AMD EPYC, Intel Xeon).", "a core hole of a slab in VASP, in r²SCAN and then HSE06, 4 runs (160 atoms): 1,740 to 2,622 s each on 16 vCPUs (AMD EPYC, Intel Xeon)."]}